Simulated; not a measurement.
{"formula": "Rb2Se2", "space_group": "P-62m", "property": "point defect", "of": {"defect": "F on Se's site", "site_is_one_of": [["Se", "2e", 0, 0, 0.3045], ["Se", "4h", "1/3", "2/3", 0.1969]]}, "method": {"name": "r²SCAN+rVV10 supercell at one k-point, searched from several starting structures in PBEsol, corrected for its size, and set against HSE06's band edges", "program": "VASP 6.6.1, with our DFT code for the band edges and the permittivity, and pydefect 0.10.1 for the correction"}, "notes": ["Charges from +1 to −1 were calculated, in a supercell of 48 atoms whose images lie 11.1 Å apart. There, at one mean-value k-point, away from Γ, VASP relaxed ten defect structures with PBEsol, and then, with r²SCAN+rVV10, the best at each charge that the defect held. A relaxation stops, often at its first step in the second functional, once it is predicted to gain under 4 meV more in the first or 8 meV in the second, and that gain is counted. One that runs out of steps may have up to 50 meV left. The size correction (after Kumagai and Oba) uses a static permittivity of 4.7 to 6.8 by axis.", "Only the nearest neighbours are listed, so longer bonds may be left out.", "The remaining notes are on the crystal's structure and ground state.", "A real form can lie above another if it is made at high pressure or temperature. DFT can also misrank two forms, as r²SCAN puts rutile above anatase, and hcp Co above bcc.", "The gap in r²SCAN+rVV10 is typically 20 to 30% too narrow, by our tests."], "caution": "Some of these results are doubtful; see the notes after them.", "structure": {"cell": {"a": 9.272, "c": 6.145}, "sites": [["Rb", "3f", 0.3134, 0, 0], ["Rb", "3g", 0.6479, 0, 0.5], ["Se", "2e", 0, 0, 0.3045], ["Se", "4h", "1/3", "2/3", 0.1969]], "relaxed_in": "r²SCAN+rVV10", "starting_structure": "a calculated one from the Materials Project"}, "values": {"stable_charges": null, "transition_levels": null, "formation_energy_with_fermi_level_at_valence_band_top_eV": null, "formation_energy_with_fermi_level_in_mid_gap_eV": null}, "ground_state": {"method": "r²SCAN+rVV10", "program": "our DFT code", "energy_above_hull_meV_per_atom": 14, "magnetic_order": "none"}, "notes_on_the_results": {"notes": ["The band edges are HSE06's, by our DFT code, 1.9 eV apart. Aligned by the mean electrostatic potential, HSE06's valence-band top lies 0.35 eV below r²SCAN+rVV10's, and its conduction-band bottom 0.36 eV above r²SCAN+rVV10's, whose gap is 1.17 eV with the supercell's settings. Unless it is said below, a deep level stays put while those edges move, so its depth changes by that edge's shift.", "The defect's levels aren't settled, since at a charge of +1 the whole cell rearranged. Started from the same rearrangement, the perfect supercell gains nothing that matters in PBEsol, so the rearrangement is the defect's own, and reaches too far for this cell.", "The study goes on without counting those runs of the defect, so none of the numbers below is settled. That leaves no calculated state at a charge of +1, though one there may be stable. It may lie far lower, so any formation energy below may be far too high, and any charge beyond those that were calculated is a guess. As the Fermi level rises through the gap, the defect's charge goes from 0 to −1. (0/−1) lies 1.13 eV above the valence-band top and 0.75 eV below the conduction-band bottom: its hole traps itself on and around one Se (one with 6 Rb neighbours). That comes from the closed shell's own orbital, counted from the band edge, which avoids the self-interaction that spreads such a carrier. This level moves with that edge, so HSE06's shift is no part of its depth. In our tests a carrier that spreads this far over its neighbours came out 0.2 to 0.3 eV too deep in a cell of the usual size.", "At a charge of −1, it has 3 Rb at 2.76 Å and 1 Se at 3.18 Å, where Se had 1 Se at 2.40 Å (of which 1 Se is now 3.79 Å away), and lies 0.8 Å off the site. At a charge of 0 the defect has the trapped hole. 32% of its orbital is on one Se, with 53% in all on two more Se nearby. The first Se's 6 bonds to Rb, of 3.34 to 3.55 Å, change by between −0.06 and +0.41 Å. The Se moves 0.25 Å relative to those neighbours. Another bond of 2.79 Å, between two Se, shortens by 0.23 Å.", "Formation energy, not settled: 1.17 eV with the Fermi level in mid-gap (1.17 eV at the valence-band top and 0.42 eV at the conduction-band bottom), under the conditions of growth that favour the defect most, with chemical potentials, counted from the elements at 0 K, of −4.04 eV for F and −0.42 eV for Se, in equilibrium with solid RbF from the Materials Project.", "At a charge of 0 the defect can capture an electron from the conduction-band bottom, which frees 0.75 eV. Its luminescence isn't settled, since its levels aren't, so these numbers are only for information. The atoms then move, by 5.5 amu^½ Å in mass-weighted distance, and give 0.61 eV to phonons, so the emission peaks at 0.14 eV. Of that relaxation, 0.23 eV is the correction for the cell's size, mostly for the ions' polarisation beyond it. The motion and its forces are only those within the cell. By the forces that set off that motion, the phonons' mean energy is 15 meV, and so the Huang–Rhys factor is 39. That makes the band 0.23 eV wide at half its height in the cold, and 0.42 eV at 300 K. The two states' parabolas cross 0.01 eV up, which is the classical barrier to capture without light. Any error in HSE06's gap passes into these energies.", "At a charge of +1 at least one starting structure didn't settle, or rearranged the whole cell, and is left out. It didn't settle on every site, so a lower one may have been missed.", "These further numbers aren't settled. A state at a charge of +1 isn't counted, since the whole cell rearranged. If it is counted, then by r²SCAN+rVV10's own states, at +1 and −1, without the trapped one, (+1/−1) lies 0.57 eV above the valence-band top.", "The remaining notes are on the crystal's structure and ground state.", "The crystal lies 14 meV per atom above another structure of this formula, one built by analogy with a form of RbTe, in space group Pbam."], "on_the_method": {"known_error": "Twenty donors' levels were 0.15 eV from measured ones on average, but the seven deeper than 0.1 eV were 0.4 off and the worst 1.4; formation energies were 0.5 eV off for Schottky and Frenkel pairs, nearly all in halides, and a like calculation of neutral oxygen vacancies was 0.8 eV off."}}, "run_times": {"this_property": ["Our DFT code, r²SCAN single point, 2 runs (12 atoms): 17 s (36 k-points) and 27 s (96 k-points) on 4 vCPUs (AMD EPYC).", "Our DFT code, r²SCAN single point with band energies (12 atoms, 36 k-points, bands at 44 k-points): 20 s on 16 vCPUs (AMD EPYC).", "Our DFT code, r²SCAN single point with band energies, 2 runs (12 atoms, 36 k-points): 22 s (bands at 6 k-points) and 25 s (bands at 12 k-points) on 4 vCPUs (AMD EPYC).", "Our DFT code, HSE06 single point with band energies (12 atoms, 45 k-points, bands at 1 k-point): 81 s on 16 vCPUs (AMD EPYC).", "Our DFT code, r²SCAN single point with band energies (12 atoms, 80 k-points, bands at 4 k-points): 17 s on 4 vCPUs (AMD EPYC).", "Our DFT code, r²SCAN DFPT Γ-point phonons, permittivity and Born charges with their ground state (12 atoms, 45 k-points, further k-points of its own for the field's response): 79 s on 16 vCPUs (AMD EPYC).", "pydefect, finite-size charge corrections, 25 runs: 2 to 5 s each on 4 vCPUs (AMD EPYC), summing to 74 s.", "Its runs, timed or not, include those on the perfect crystal, and any on an element, but not those behind its hull of competing phases."]}}